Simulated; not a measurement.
{"formula": "La3AlVS7", "space_group": "P6_3", "property": "relaxed structure and formation energy", "method": {"name": "r²SCAN", "program": "dft", "known_error": "On compounds other than oxides and halides in our tests, it missed measured formation enthalpies by 0.06 eV per atom and volumes by 1.6% on average. Its competing phases and elements may have used any of our builds. Put on one zero, their energies agreed within 0.13 meV per atom in nine of ten, but about one magnetic run in fifty ended in another state."}, "notes": ["A learned potential took the relaxation's first steps, and DFT finished it. No distortion of lower symmetry was looked for, except any that an order of spins or orbitals brings, so the crystal may be unstable against one.", "The hull is built from a list of measured and predicted phases of these elements, in the same method. Most of those were relaxed by a learned potential and then loosely by DFT, which in a few left the potential's cell as it was.", "In our tests the cohesive energies of 22 transition metals missed by 0.4 eV per atom on average, and a compound carries its elements' errors in proportion.", "A label such as S1 counts that element's sites, in the structure's order.", "Our list of phases has no other structure of this formula, so none was compared.", "r²SCAN can choose the wrong magnetic order, or give one to a crystal that really has none."], "caution": "Some of these results are doubtful; see the notes after them.", "structure": {"cell": {"a": 10.173, "c": 6.148}, "sites": [["La", "6c", 0.144, 0.3753, 0], ["Al", "2b", "1/3", "2/3", 0.4225], ["V", "2a", 0, 0, 0.3128], ["S", "2b", "1/3", "2/3", 0.7837], ["S", "6c", 0.0894, 0.2274, 0.5653], ["S", "6c", 0.1008, 0.5798, 0.2787]], "relaxed_in": "r²SCAN", "before_relaxation": {"source": "a calculated one from the Materials Project", "space_group": "P6_3", "cell": {"a": 10.251, "c": 5.985}, "sites": [["La", "6c", 0.1386, 0.3731, 0], ["Al", "2b", "1/3", "2/3", 0.422], ["V", "2a", 0, 0, 0.2846], ["S", "2b", "1/3", "2/3", 0.793], ["S", "6c", 0.0842, 0.2248, 0.5368], ["S", "6c", 0.1013, 0.583, 0.2778]]}}, "values": {"formation_energy_eV_per_atom": -2.116, "energy_above_hull_meV_per_atom": 0, "cohesive_energy_eV_per_atom": 5.51, "band_gap_eV": 1.56, "gap_is_direct": true, "least_direct_gap_eV": 1.56, "density_g_per_cm3": 4.33, "volume_Å3_per_atom": 22.96, "magnetic_order": "antiferromagnetic", "kind_of_order_is_decided_in_this_method": true, "net_moment_μB_per_formula_unit": 0.0, "dimensions_of_bonding": 3, "is_polar": true, "nearest_neighbours_Å": {"Al–S": 2.22, "V–S": 2.53, "La–S": 2.89}, "neighbours": {"La": "8 S (7 at 2.89 to 3.06 and 1 at 3.72 Å), 1 V at 3.53 Å and 1 Al at 3.68 Å [1 more S at 4.24 Å]", "Al": "4 S (1 at 2.22 and 3 at 2.25 Å) [AlS₄ tetrahedron, angles 106 to 113°]", "V": "6 S (3 at 2.53 and 3 at 2.55 Å) and 2 V at 3.07 Å [VS₆ octahedron, angles 87 to 93°]", "S1": "1 Al at 2.22 Å and 3 La at 2.92 Å", "S2": "2 V at 2.53 and 2.55 Å (75° apart) and 4 La (3 at 2.92 to 2.98 and 1 at 3.72 Å)", "S3": "1 Al at 2.25 Å and 3 La (1 at 2.89, 1 at 2.98 and 1 at 3.06 Å)"}, "lowest_mixture_of_other_formulas": [{"formula": "La9Al5S21", "space_group": "R3", "share_of_atoms": 0.583, "formation_energy_eV_per_atom": -2.112, "structure_is_from": "the Materials Project"}, {"formula": "La2S3", "space_group": "Pnma", "share_of_atoms": 0.25, "formation_energy_eV_per_atom": -2.517, "structure_is_from": "the Materials Project"}, {"formula": "VS", "space_group": "P6_3/mmc", "share_of_atoms": 0.167, "formation_energy_eV_per_atom": -1.319, "structure_is_from": "the Materials Project"}], "energy_above_that_mixture_meV_per_atom": -35}, "notes_on_the_results": {"notes": ["Through its 8 S, La shares faces with 2 La and 2 V, edges with 4 La and 1 Al, and corners with 6 La, 2 Al and 2 V. Through its 4 S, Al shares edges with 3 La, and corners with 6 La. Through its 6 S, V shares faces with 6 La and 2 V, and corners with 6 La.", "The formation energy is relative to double hcp La, fcc Al, bcc V and orthorhombic S₈.", "The relaxed crystal is itself among the listed phases, one from the Materials Project, and the Materials Project or the COD lists a sample in its space group.", "The band gap is direct, at L. The valence bands are as high at a point near k = (0.32, 0.32, 0.5), to within 0.01 eV. Here k is in the reciprocal axes of the conventional cell.", "Without a U, the gap in r²SCAN of a compound with moments on an open d shell can be several times too narrow."]}, "run_times": {"relaxation_and_ground_state": ["The learned potential PET-OMat, first guess at the structure, which DFT may not use (24 atoms): 10 s on 4 vCPUs (AMD EPYC).", "r²SCAN single point, 2 runs (24 atoms): 15 s (45 k-points, light settings) and 37 s (36 k-points, spin-polarised) on 4 vCPUs (AMD EPYC).", "r²SCAN single point, 11 runs (spin-polarised): from 13 s (24 atoms, 45 k-points, light settings) to 59 s (48 atoms, 36 k-points, light settings) on 16 vCPUs (AMD EPYC), summing to 4.7 min.", "r²SCAN relaxation, 2 runs (24 atoms, spin-polarised, 6 steps): 35 s (45 k-points) and 37 s (36 k-points) on 16 vCPUs (AMD EPYC).", "r²SCAN single point with band energies, 4 runs (24 atoms, 96 k-points, spin-polarised): from 47 s (bands at 21 k-points) to 79 s (bands at 54 k-points) on 16 vCPUs (AMD EPYC), summing to 4.5 min.", "Together these used 2.8 vCPU-hours."]}}